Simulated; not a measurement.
{"formula": "Pt4Zn5Ga2", "space_group": "P2/m", "property": "Bader charges", "method": {"name": "r²SCAN, with Bader's analysis of the density", "program": "our DFT code", "known_error": "In our tests on over 100 crystals, our DFT code's and VASP's mean charges of an element differed by 0.01 e in the median, and by about 0.3 e at most, in perchlorates, where our DFT code's match a calculation with all the electrons."}, "notes": ["Sites are numbered by element in the order of the structure's list, and are given only where an element's atoms differ by 0.05 e or more.", "A Bader charge is not an oxidation state: in a salt it's usually smaller, and in an alloy it also counts how the atoms share the space.", "Our own script averages the atoms' charges, and gives any maximum of the density on a bond between two like atoms of a non-metal or metalloid to those atoms.", "Electrons between the atoms, as in an electride, count as an atom's unless the density has a maximum there.", "The values leave out spin–orbit coupling."], "caution": "The crystal's structure or ground state is in some doubt; see the notes after the results.", "structure": {"cell": {"a": 8.251, "b": 2.749, "c": 8.438, "beta": 112.65}, "sites": [["Pt", "2m", 0.1797, 0, 0.6476], ["Pt", "2m", 0.2716, 0, 0.1904], ["Zn", "1b", 0, 0.5, 0], ["Zn", "2n", 0.1033, 0.5, 0.3557], ["Zn", "2n", 0.2895, 0.5, 0.9313], ["Ga", "2n", 0.4495, 0.5, 0.6725]], "relaxed_in": "r²SCAN", "starting_structure": "a calculated one from the Alexandria database"}, "values": {"mean_charges_e": {"Pt": -0.92, "Zn": 0.49, "Ga": 0.62}, "charges_of_unlike_sites_e": {"Zn1": 0.46, "Zn2": 0.53, "Zn3": 0.45}, "mean_basin_volumes_Å3": {"Pt": 20.5, "Zn": 13.0, "Ga": 14.8}}, "ground_state": {"method": "r²SCAN", "program": "our DFT code", "energy_above_hull_meV_per_atom": 91, "magnetic_order": "none"}, "notes_on_the_results": {"notes": ["The remaining notes are on the crystal's structure and ground state.", "Started from a learned potential's guess instead, DFT relaxes the crystal into another form, with space group P2/m and 15.17 Å³ per atom, which is 6 meV per atom lower, and which the energy above the hull doesn't count."]}, "run_times": {"this_property": ["Our DFT code, r²SCAN single point with Bader charges (11 atoms, 540 k-points): 25 s on 16 vCPUs (AMD EPYC)."]}}